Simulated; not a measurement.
{"formula": "Na6Mg2(CO3)4(SO4)", "space_group": "Fd-3", "property": "lattice thermal conductivity", "of": {"temperature_K": 300}, "method": {"name": "the phonons' Boltzmann equation with three-phonon, four-phonon and isotope scattering, and wave-like tunnelling between branches, on forces from r²SCAN", "program": "The DFT code, and phono3py 4.13, with our own scripts for the force constants, the four-phonon rates and the isotopes' scattering", "known_error": "In our test of r²SCAN near 300 K on 44 crystals that are bonded in three dimensions, it lay typically 13% above single crystals' measured values and 50% above polycrystals', and one in ten was off by a factor of 2. Our first tests had four-phonon rates from the quartic constants alone. With this record's method, on r²SCAN's or r²SCAN+rVV10's forces from the DFT code, 68 crystals' conductivities near 300 K lay a median of 12% above their measured values, and missed them by a factor of 1.3 on average. Most of those have no molecular ion."}, "notes": ["The conductivity is a mean over directions, for the perfect lattice as it is at 0 K, whether or not that survives to this temperature.", "The force constants were fitted to the forces in 26 randomly displaced supercells, with Born charges found by perturbation theory with r²SCAN.", "The strongest bonds set the cubic forces' share, which says little of a loosely held atom.", "The carriers' medians are weighted by the heat that each mode carries, and that of the free path needn't be the product of the other two. These medians follow whichever modes still carry the heat, so more scattering can raise them.", "Branches are counted from the lowest at each wavevector.", "The phonons' mesh has 125 wavevectors, and a listed mode's share of the heat is that of all its equivalent wavevectors together. The modes nearest Γ also stand for the longer waves that the mesh misses, so their shares, and those of the lowest frequencies, depend on the mesh.", "Tunnelling between branches is in the conductivity, and is left out of the shares of the heat and of the medians.", "An element's sites are numbered in the order in which the structure lists them.", "Wavevectors q are in the reciprocal axes of the conventional cell.", "The remaining notes are on the crystal's structure and ground state.", "The gap in r²SCAN is typically 20 to 30% too narrow, by our tests."], "caution": "The crystal's structure or ground state is in some doubt; see the notes after the results.", "structure": {"origin_choice": 2, "cell": {"a": 13.843}, "sites": [["Na", "48f", 0.4074, 0.125, 0.125], ["Mg", "16c", 0, 0, 0], ["C", "32e", 0.218, 0.218, 0.218], ["S", "8b", 0.625, 0.625, 0.625], ["O", "32e", 0.437, 0.437, 0.437], ["O", "96g", 0.0172, 0.1031, 0.2759]], "relaxed_in": "r²SCAN", "starting_structure": "a measured one from the Crystallography Open Database"}, "values": {"conductivity_W_per_m_K": null, "isotopically_pure_conductivity_W_per_m_K": null, "conductivity_in_100_nm_grains_W_per_m_K": 1.4, "frequency_below_which_heat_is_carried_in_100_nm_grains_cm-1": {"50%": 57, "90%": 188}, "percent_of_heat_by_the_lowest_three_branches_in_100_nm_grains": 68, "lattice_thermal_diffusivity_mm2_per_s": null, "isochoric_heat_capacity_MJ_per_m3_K": 2.41, "heat_carriers": null, "frequency_below_which_heat_is_carried_cm-1": {"50%": 54, "90%": 172}, "percent_of_heat_by_frequency_cm-1": {"0 to 50": 30, "50 to 75": 43, "75 to 100": 6, "100 to 125": 4, "125 to 150": 4, "150 to 175": 3, "175 to 200": 3, "200 to 225": 2, "225 to 250": 1, "over 250": 4}, "percent_of_heat_by_branch": {"1": 20, "2": 29, "3": 24, "4": 1, "5": 2, "6": 1, "7 to 174": 24}, "modes_that_carry_the_most_heat": [{"branch": 3, "at": "q = (1/5, 1/5, 1/5)", "equivalent_wavevectors": 8, "frequency_cm-1": 54, "speed_km_per_s": 6.0, "lifetime_ps": 5.5, "percent_of_heat": 15.4}, {"branch": 1, "at": "q = (1/5, 1/5, 1/5)", "equivalent_wavevectors": 8, "frequency_cm-1": 30, "speed_km_per_s": 3.3, "lifetime_ps": 8.8, "percent_of_heat": 7.6}, {"branch": 2, "at": "q = (1/5, 1/5, 1/5)", "equivalent_wavevectors": 8, "frequency_cm-1": 30, "speed_km_per_s": 3.3, "lifetime_ps": 8.8, "percent_of_heat": 7.6}, {"branch": 2, "at": "q = (2/5, 0, 0)", "equivalent_wavevectors": 6, "frequency_cm-1": 36, "speed_km_per_s": 3.3, "lifetime_ps": 12, "percent_of_heat": 6.8}, {"branch": 3, "at": "q = (2/5, 0, 0)", "equivalent_wavevectors": 6, "frequency_cm-1": 61, "speed_km_per_s": 5.8, "lifetime_ps": 3.5, "percent_of_heat": 6.3}, {"branch": 2, "at": "q = (3/5, 1/5, 1/5)", "equivalent_wavevectors": 24, "frequency_cm-1": 57, "speed_km_per_s": 3.0, "lifetime_ps": 3.4, "percent_of_heat": 5.3}, {"branch": 2, "at": "q = (2/5, 2/5, 0)", "equivalent_wavevectors": 12, "frequency_cm-1": 50, "speed_km_per_s": 3.3, "lifetime_ps": 5.3, "percent_of_heat": 5.2}, {"branch": 1, "at": "q = (2/5, 0, 0)", "equivalent_wavevectors": 6, "frequency_cm-1": 35, "speed_km_per_s": 3.1, "lifetime_ps": 9.3, "percent_of_heat": 5.0}], "heat_capacity_weighted_anharmonic_linewidth_percent_of_frequency": 3.3, "cubic_forces_at_classical_thermal_displacements_percent_of_harmonic": 14, "four_phonon_percent_of_heat_carrying_phonons_scattering": null, "tunnelling_percent_of_conductivity": null}, "ground_state": {"method": "r²SCAN", "program": "dft", "energy_above_hull_meV_per_atom": 0, "magnetic_order": "none"}, "notes_on_the_results": {"notes": ["The isotopes' scattering is by Tamura's formula, with each atom's density of modes from our own sum over 5,747 wavevectors, in place of phono3py's widths.", "The four-phonon rates are our own sum of the golden rule. Beside the quartic constants, their amplitude has the cubic ones in second order, which cancel much of the quartic term where stiff bonds swing.", "Resonances, which the three-phonon rates already count, are subtracted from the four-phonon ones, and a rate that then falls below zero is set to zero.", "The bulk crystal's conductivity isn't settled, since in the relaxation-time approximation it changes by 24% between a coarser mesh of phonons and this one. That goes for the figures that rest on it too, and the value in grains and the shares of the heat are only rough.", "The conductivity would be 4% higher without four-phonon scattering, and unchanged in the relaxation-time approximation.", "Our own correction for the longest sound waves, which phono3py's mesh samples poorly, gives 13% of the conductivity.", "The grains' walls are taken to scatter every phonon. The conductivity in grains includes 0.59 W/(m K) of tunnelling, which was calculated again with the walls' scattering added to the modes' widths.", "Tunnelling isn't calculated again for the mean values without four-phonon scattering and with one isotope of each element, but is held at 0.59 W/(m K).", "By the fitted force constants, the lowest optical mode at Γ is 78 cm⁻¹, with 46% of its kinetic energy on Na and 39% on O (24% on O2 and 15% on O1); and the lowest mode of the waves that double the cell, at X, is 57 cm⁻¹, with 47% of its kinetic energy on Na and 39% on O (30% on O2). A mode can be low because its atoms are heavy, so these shares needn't show which atom is held most loosely.", "A separate calculation of its harmonic spectrum, by frozen waves, found no imaginary mode at its own wavevectors.", "The remaining notes are on the crystal's structure and ground state.", "Learned potentials relaxed some other structures of this formula and put them higher, and DFT didn't calculate them, so one may still be lower."]}, "run_times": {"this_property": ["Drawing of randomly displaced supercells: 5 s on 4 vCPUs (Intel Xeon).", "r²SCAN single point, 30 runs: from 14 s (174 atoms, 2 k-points) to 46 s (232 atoms, 4 k-points) on 16 vCPUs (AMD EPYC), summing to 13 min.", "r²SCAN DFPT permittivity and Born charges with their ground state (58 atoms, 16 k-points, further k-points of its own for the field's response): 22 s on 16 vCPUs (AMD EPYC).", "phono3py and our own script, phonon Boltzmann transport with three-phonon scattering and randomly sampled four-phonon processes, after a fit of force constants to given forces (58 atoms, 125 three-phonon q-points): 23 min on 16 vCPUs (Intel Xeon).", "Together these used 9.8 vCPU-hours."]}}